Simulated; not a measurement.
{"formula": "CuGaTe2", "space_group": "I-42d", "property": "the elastic constants, and the bulk, shear and Young's moduli", "method": {"name": "small strains, starting from the crystal as relaxed in LAK", "program": "VASP 6.6.1", "run_in": "LAK", "as_run": ["VASP strained the relaxed crystal, in LAK."], "in_general": "The cell is strained slightly along each independent direction, its atoms are relaxed, and the elastic constants are read from the stresses, in the ground state's own method and magnetic order. The moduli are Hill's means for a dense polycrystal at 0 K. They say how a perfect crystal gives at first, and nothing of when it yields or breaks. Our DFT code, VASP or ABINIT gives the forces and stresses, and our own scripts fit the constants to them. Outside our DFT code they also relax the atoms, and they correct VASP's stress for its cutoff."}, "notes": ["VASP strained the relaxed crystal, in LAK."], "values": {"bulk_modulus_in_GPa": 48, "shear_modulus_in_GPa": 28, "Young's_modulus_in_GPa": 70}, "structure": {"cell": {"a": 6.157, "c": 12.26}, "sites": [["Cu", "4a", 0, 0, 0], ["Ga", "4b", 0, 0, 0.5], ["Te", "8d", 0.2404, 0.25, 0.125]], "relaxed_in": "LAK", "starting_structure": "a calculated one from the Materials Project"}, "notes_on_the_results": {"notes": ["Elastic constants in GPa (atoms relaxed under strains of about 1%, x along a and y in the plane of a and b): C₁₁ = 72.7, C₁₂ = 33.5, C₁₃ = 36.7, C₃₃ = 75.8, C₄₄ = 36.4, C₆₆ = 36.3.", "A polycrystal, by Hill's mean: bulk modulus 48.3 GPa, shear modulus 28.0 GPa, Young's modulus 70.5 GPa, Poisson's ratio 0.26."]}, "run_times": {"this_calculation": ["The learned potential PET-OMat, finite-difference Hessian to precondition DFT's relaxation, 5 runs (8 atoms): 8 to 11 s each on 4 vCPUs (Intel Xeon), summing to 46 s.", "VASP, LAK relaxation in a fixed cell for the elastic constants, 5 runs (8 atoms, 245 k-points): from 4.4 min (2 steps) to 31 min (10 steps) on 16 vCPUs, summing to 71 min.", "Together these used 19 vCPU-hours."]}}